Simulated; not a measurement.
{"formula": "CsHoSnCl6", "space_group": "P312", "property": "refractive index and optical absorption", "method": {"name": "r²SCAN+rVV10 by independent particles, moved to HSE06's gap, without excitons, local fields, phonons or spin–orbit coupling", "program": "our DFT code", "known_error": "We have no test with 4f electrons held in the core, and in our tests on 54 other crystals with direct gaps over 1.2 eV, it missed the refractive index measured below the gap by 3% on average."}, "notes": ["The 4f electrons of Ho are held in the core, so every transition from or to them is missing, and the real crystal can absorb light below these onsets.", "The onsets rest on HSE06's gap, which is too narrow in such halides, and leave out excitons, which lower a real edge and so take back part of that error. In our tests on five, that gap lay from 1.5 eV under the measured edge of absorption to 0.3 above it.", "Coordinates of k are in the reciprocal axes of the conventional cell.", "The remaining notes are on the crystal's structure and ground state.", "Ho is calculated as trivalent, with its 4f electrons held in the core, so their moment and levels are left out. Its PAW file is pslibrary's, regenerated with an added f projector that was set by agreement with VASP.", "The gap in r²SCAN+rVV10 is usually too narrow, but the 4f levels that are left out, above all Pr's and Tb's, can really lie inside a wide gap, and make the real one narrower still.", "With spin–orbit coupling a gap in r²SCAN+rVV10 is usually too narrow, so it needn't be nearer the real one than the gap without.", "The ground state's values with spin–orbit coupling are our DFT code's without it, plus the changes that VASP finds in r²SCAN, since our DFT code can't add it with our PAW files that hold 4f electrons in the core."], "caution": "Some of these results are doubtful; see the notes after them.", "values": {"refractive_index_at_long_wavelengths": 1.75, "electronic_permittivity": 3.07, "refractive_index_at_589_nm": 1.8, "refractive_index_at_589_nm_by_polarisation": {"across c": 1.81, "along c": 1.76}, "birefringence_at_long_wavelengths": 0.044, "birefringence_at_589_nm": 0.052, "abbe_number": 23, "onset_of_direct_absorption_at_1_per_μm_eV": 4.86, "onset_above_band_gap_eV": 0.04, "onset_of_direct_absorption_at_10_per_μm_eV": 4.92, "direct_absorption_at_589_nm_per_μm": 0, "efficiency_of_an_ideal_solar_cell_0.5_μm_thick_by_direct_absorption_percent": 0.0}, "structure": {"cell": {"a": 7.204, "c": 7.212}, "sites": [["Cs", "1a", 0, 0, 0], ["Ho", "1d", "1/3", "2/3", 0.5], ["Sn", "1f", "2/3", "1/3", 0.5], ["Cl", "6l", 0.0214, 0.3891, 0.2879]], "relaxed_in": "r²SCAN+rVV10", "starting_structure": "a calculated one from the Alexandria database"}, "ground_state": {"method": "r²SCAN+rVV10", "program": "our DFT code", "energy_above_hull_meV_per_atom": 62, "magnetic_order_without_4f_moments": "none"}, "notes_on_the_results": {"notes": ["Every transition is moved up by 0.61 eV, which makes the least direct gap 4.86 eV, as in HSE06. The band gap in HSE06 is 4.82 eV, and without phonons nothing is absorbed between the two.", "The transition across r²SCAN+rVV10's least direct gap, at a point near k = (0.67, −0.33, 0.25), is allowed: its Kane energy 2|p|²/m is 2.23 eV, as a mean over polarisations (3.3 across c and 0.00 along c).", "Some polarisation reaches 1 per μm at 4.86 eV, and at 4.96 eV all of them do, a spread of 0.10 eV. By axis, it is first reached at 4.86 eV across c and 4.96 eV along c.", "Up to 12 eV, the mean ε₂, smoothed by 0.1 eV, has peaks of 7.2 at 5.2 eV, 5.9 at 7.5 eV and 2.6 at 9.8 eV.", "Spin–orbit coupling, which is left out, narrows the least direct gap by an estimated 0.25 eV, and may move the onsets by as much.", "The remaining notes are on the crystal's structure and ground state.", "The ground state's band edges weren't searched for again with spin–orbit coupling, so its gap with that may be too wide."]}, "run_times": {"this_property": ["Our DFT code, HSE06 single point with band energies (9 atoms, 3×3×3 k-mesh, bands at 6 k-points): 1.8 min on 16 vCPUs (Intel Xeon).", "Our DFT code, r²SCAN+rVV10 single point with independent-particle optics (9 atoms, 4×4×4 k-mesh, 99 bands, k·p interpolation between the k-points): 47 s on 4 vCPUs (Intel Xeon).", "Our DFT code, r²SCAN+rVV10 single point with independent-particle optics (9 atoms, 4×4×4 k-mesh, 1 k-point for the optics, 31 empty bands): 32 s on 4 vCPUs (Intel Xeon).", "Together these used 34 vCPU-minutes."]}}